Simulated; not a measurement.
{"film": "amorphous InGaZnO₄ (cooled at 270 K/ps)", "defect": "an oxygen vacancy", "series": "Oxygen vacancies in amorphous InGaZnO₄ (cooled at 270 K/ps), from site to site", "method": "Plane-wave PAW DFT in our DFT code, at the one k-point (¼, ¼, ¼) and at the film's own fixed lattice. r²SCAN found the structures, with the middle of a smooth cutoff at 330 eV in the searches and then at 540 eV. HSE06, DD-PBE0 and HISS are single points at those structures, at 510 eV. DD-PBE0 has 1/ε∞ = 0.279 of exact exchange, by the film's calculated ε∞, and HISS is a double range-separated hybrid. An even number of electrons was relaxed without spin, and then tested for a lower magnetic state in r²SCAN, but in the hybrids only at saddles with a narrow gap. \"HSE06, relaxed\" is no single point, but has each structure converged again in HSE06. At each charge DFT relaxed starting structures about the site, and for a full shell that stayed there a learned potential proposed more. The lowest form at the site was taken, which needn't be the lowest in the cell. Where hops were searched, it then settled, step by step, into any lower minimum that it reaches with its electrons kept, either over less than 0.2 eV or, if that minimum is no hop away, by a way no higher than its lowest hop. Values are for the settled form unless they say otherwise. A vacancy lies at that O site of the perfect film which is left over when all O are matched to those by the least movement, so it can move while trapped electrons stay on some of the same metals. An ionised one often settles at another site, and its main level then includes that move. Annealing, which wasn't done, would let an ionised one find lower sites and the glass close up further about it, and so raise its levels. A formation energy has the Fermi level at the conduction edge, counts O from ½O₂ and H from ½H₂ at rest, and has Kumagai and Oba's correction for a charge's images. A level (q/q′) is the Fermi level at which those charges tie. Levels are counted from the same method's conduction edge in the perfect cell, with its atoms at rest, so a negative one is in the gap and a positive one in the band. That edge is at Γ, from a 2×2×2 mesh. Electrons that spread over more than a quarter of the atoms are the band's, and give no value. Atoms' shares and charges, lengths and harmonic wavenumbers are r²SCAN's. A free energy adds the ideal gas and three modes for each atom that comes or goes, and no other change in the film's vibrations or edges. To see whether the glass itself had relaxed, each full shell's form was undone, with any missing O put back in the best of up to 25 holes. A form one hop away wasn't, and may include such a gain. It's the end of one of the lowest few hops, and others may end lower. In, Ga and Zn count as bonded to O within 2.65, 2.35 and 2.5 Å, and to H within 2.45, 2.2 and 2.25. A bond to O is broken or made if it passes that by 0.15 Å on both sides. Coordinates are in Å from the O, the vacant site, the H or the middle of two H.", "film's_making": "The film is modelled by 8 cubic, periodic and stoichiometric cells of 168 atoms, with no surface and no hydrogen of their own. A learned potential cooled each from a melt, at 270 K/ps from 1,900 to 700 K, at no pressure. r²SCAN relaxed the cells to zero pressure, though a cube keeps a shear stress of about 1 GPa, and aged them: it put a vacancy (neutral, and +2) or a proton at each O, or a hydride beside each metal atom, relaxed, undid that and relaxed again, and kept any form that was over 0.04 eV lower with no O–O or metal–metal bond. A wider search can still find lower ones. A sputtered or ALD film isn't made so, and its structure may differ.", "known_errors": "At 34 sites r²SCAN's search was repeated with twice the effort and another seed. Of their 60 forms, 49 kept their energy within 0.05 eV. Seven came out lower, by up to 0.4 eV (about 30% of r²SCAN's gap), and four higher, by up to 0.75. Forms in five compositions were relaxed again in cells eight times as large, in r²SCAN at the lower cutoff and with no new search. Some bare vacancies then gave their electrons to the band, and fell by 0.4 to 1.5 eV (30% of r²SCAN's gap or more), so the small cell can hold forms that a film wouldn't. They were all three neutral ones whose filled level lay within 0.3 eV of the conduction edge, three of 13 from there to 0.7, and seven of nine at +1 within 0.6, but none of 13 deeper forms. With electrons kept at the defect, 39 levels moved by 0.05 eV (root mean square; 4% of that gap), and 81 formation energies by 0.06, but 20 others, in which more than five atoms move over 0.5 Å, by 0.18 (15%). At the same structures, 16 r²SCAN levels differed in VASP by 0.04 eV, and 40 formation energies by 0.07 (root mean squares; 3 and 5% of the gap). From each method's conduction edge, 29 levels lay on average 0.57 eV higher in r²SCAN than in the RPA with G₀W₀'s edge, and 0.40 higher in HSE06 (19 and 14% of G₀W₀'s gap). DD-PBE0's and HISS's differed from the RPA's by 2 and 5% of it (root mean squares), though their gaps are 17% wider. Where the ionised vacancy barely stays at its site, how far it settles depends on the search. ", "lab_check": "We found no measured thermodynamic level or formation energy of this defect in an amorphous film, so those and their trends with composition are unchecked. In crystalline ZnO, each method makes the vacancy deep, with no stable +1 charge, as is observed. Its filled level's depth there was 32% (1.0 eV) less than its absorption peak's energy in HSE06, which misses our bar of 0.8 eV, and 9 to 11% less in DD-PBE0 and HISS. With no bar set, 53 neutral vacancies' filled levels in amorphous InGaZnO₄ were compared with the mean optical depths of states in two sorts of transistor, which were put down to vacancies only by comparison with DFT. On average HSE06's were 17 and 31% too shallow, DD-PBE0's 36 and 13% too deep, and HISS's within 15%. HSE06's gap of amorphous InGaZnO₄ is 21% under measured ones, and DD-PBE0's and HISS's are 8 to 9% over.", "cell": {"atoms": "In24 Ga24 Zn24 O96", "side_Å": 13.06, "film's_density_g/cm³": 5.75}, "site": "cell 1, site 88 (In2Ga), an O that was chosen at random, apart from its cell's others", "that_O_in_the_perfect_film": {"its_metals_(and_how_many_O_each_has)": "Ga at 1.81 Å (4 O), In at 2.07 Å (6 O), In at 2.26 Å (6 O)", "Bader_charge_e": -1.29, "electron's_potential_energy_over_the_mean_at_O_eV": 0.27, "atoms_within_3.5_Å_xyz": "O 0.00 0.00 0.00; Ga -1.26 -1.27 0.27; In -0.32 1.88 0.81; In 2.23 0.36 -0.02; O 1.04 2.53 -0.66; O 2.26 -1.75 -0.17; O 1.78 1.25 1.89; O -0.73 -2.40 1.58; O -2.73 -0.39 1.10; O -2.10 2.15 -0.37; O 2.42 0.69 -2.08; O -0.82 1.09 -2.97; O -2.34 -2.16 -0.93; In 1.16 -3.08 1.17"}, "cell's_gap_eV": {"r²SCAN": 1.52, "HSE06": 2.63, "DD-PBE0": 3.61, "HISS": 3.57, "HSE06, relaxed": 2.67}, "calculated_static_permittivity_in_the_correction": 12.3, "charges": [{"charge": "+2", "starting_structures": "27, of which 2 went to another place or bonding", "has_settled_at_another_O_site": {"its_metals_(and_how_many_O_each_has)": "Ga at 1.80 Å (4 O), Zn at 1.89 Å (4 O), In at 2.06 Å (6 O)", "Bader_charge_e": -1.28, "electron's_potential_energy_over_the_mean_at_O_eV": 0.17}, "from_the_chosen_site_Å": 2.96, "film's_change": {"furthest_move": "O by 2.99 Å", "move_over_0.5_Å": "10 O, 3 In and 3 Ga", "bonds_broken": "5 In–O, 1 Ga–O and 2 Zn–O", "bonds_made": "5 In–O, 2 Ga–O and 3 Zn–O"}, "atoms_within_3.5_Å_xyz": "O -0.45 -0.24 -1.73; In 1.53 -0.76 -0.72; Zn -0.44 0.71 1.82; O 1.52 0.87 1.48; Ga -0.73 1.53 -1.85; O -1.97 -0.35 1.52; O 1.85 -1.78 1.30; O -1.97 2.04 -0.54; O 0.77 2.46 -1.51; Ga -2.96 0.79 0.56; O 0.96 -2.52 -1.63; O 2.79 0.60 -1.62; Ga 1.75 -0.62 2.73", "formation_energy_eV": {"r²SCAN": 3.52, "HSE06": 3.86, "DD-PBE0": 4.76, "HISS": 5.09, "HSE06, relaxed": 3.91}, "of_which_the_images'_correction_in_r²SCAN_eV": 0.34, "a_lower_form_one_hop_away": {"hop": "the vacancy moves", "barrier_in_r²SCAN_eV": 0.44, "formation_energy_eV": {"r²SCAN": 2.82, "HSE06": 3.06, "DD-PBE0": 3.94, "HISS": 4.1, "HSE06, relaxed": 3.11}}, "formation_energy_at_the_chosen_site,_before_it_settles_eV": {"r²SCAN": 3.96, "HSE06": 4.28, "DD-PBE0": 5.18, "HISS": 5.43, "HSE06, relaxed": 4.33}}, {"charge": "+1", "starting_structures": "4, of which 2 gave electrons to the conduction band", "trapped_electrons": {"of_the_highest_filled_level": "Ga with 3 O has 35% (and gains 0.54 e), In with 5 O has 7% (and gains 0.11 e)", "closest_of_those_metals": "Ga–In at 3.30 Å, against 3.33 in the perfect film"}, "film's_change": {"furthest_move": "O by 0.54 Å", "move_over_0.5_Å": "1 O", "bonds_broken": "1 In–O"}, "trapped_electrons'_Kohn–Sham_level_eV": {"r²SCAN": -0.98, "HSE06": -1.57, "DD-PBE0": -2.47, "HISS": -2.19, "HSE06, relaxed": -1.52}, "formation_energy_eV": {"r²SCAN": 4.05, "HSE06": 4.14, "DD-PBE0": 4.6, "HISS": 4.85, "HSE06, relaxed": 4.15}, "of_which_the_images'_correction_in_r²SCAN_eV": 0.13}, {"charge": "0", "starting_structures": "26, of which 3 gave electrons to the conduction band", "trapped_electrons": {"of_the_highest_filled_level": "Ga with 3 O has 21% (and gains 0.68 e), In with 5 O has 16% (and gains 0.50 e)", "closest_of_those_metals": "Ga–In at 2.72 Å, against 3.33 in the perfect film"}, "film's_change": {"furthest_move": "In by 0.39 Å"}, "atoms_within_3.5_Å_xyz": "Ga -1.22 -1.05 0.29; In -0.37 1.49 0.75; In 2.51 0.43 0.06; O 0.96 2.39 -0.61; O 2.20 -1.64 -0.09; O 1.77 1.16 1.88; O -0.71 -2.25 1.56; O -2.11 2.13 -0.41; O -2.84 -0.40 1.12; O -0.79 1.03 -2.91; O -2.27 -2.10 -0.88; O 2.51 0.72 -2.01; In 1.11 -3.08 1.18", "trapped_electrons'_Kohn–Sham_level_eV": {"r²SCAN": -1.09, "HSE06": -1.78, "DD-PBE0": -2.67, "HISS": -2.38, "HSE06, relaxed": -1.88}, "formation_energy_eV": {"r²SCAN": 3.44, "HSE06": 3.26, "DD-PBE0": 3.32, "HISS": 3.66, "HSE06, relaxed": 3.24}}], "level_(+2/0)_from_the_conduction_edge_eV": {"r²SCAN": -0.04, "HSE06": -0.3, "DD-PBE0": -0.72, "HISS": -0.71, "HSE06, relaxed": -0.33}, "that_level_with_the_lower_forms_one_hop_away_eV": {"r²SCAN": 0.31, "HSE06": 0.1, "DD-PBE0": -0.31, "HISS": -0.22, "HSE06, relaxed": 0.07}, "stable_charge_at_the_conduction_edge,_before_any_hop": {"r²SCAN": "0", "HSE06": "0", "DD-PBE0": "0", "HISS": "0", "HSE06, relaxed": "0"}, "those_methods_agree_on_it": true, "levels_with_every_charge_at_the_chosen_site_eV": {"(+2/0)": {"r²SCAN": -0.26, "HSE06": -0.51, "DD-PBE0": -0.93, "HISS": -0.88, "HSE06, relaxed": -0.54}, "(+2/+1)": {"r²SCAN": 0.09, "HSE06": -0.14, "DD-PBE0": -0.57, "HISS": -0.58, "HSE06, relaxed": -0.18}, "(+1/0)": {"r²SCAN": -0.61, "HSE06": -0.88, "DD-PBE0": -1.29, "HISS": -1.19, "HSE06, relaxed": -0.91}}, "correlation_energy_U_there,_the_second_electron's_level_less_the_first's_eV": {"r²SCAN": -0.71, "HSE06": -0.74, "DD-PBE0": -0.71, "HISS": -0.6, "HSE06, relaxed": -0.74}, "repeats": [{"method": "Exact exchange with RPA correlation in our DFT code, on r²SCAN's orbitals, with a screening cutoff of 200 eV and at the same k-point and structures. The program warns of so coarse a mesh, but in one InGaZnO₄ cell a 2×2×2 one moved a level and two barriers by under 0.01 eV (about 1% of a barrier). The gap and the edge are G₀W₀'s, on r²SCAN, with a 2×2×2 mesh and a screening cutoff of 100 eV, and the images' correction is r²SCAN's.", "cell's_gap_eV": 3.06, "level_(+2/0)_from_the_conduction_edge_eV": -0.63}], "notes": ["In r²SCAN, HSE06 and relaxed HSE06, the other charge is the stable one after that hop."], "note_on_the_runs": "A run of rough relaxations has up to four, with the time of all and the steps of the longest.", "run_times": ["rough r²SCAN relaxations of a search, in our DFT code, 40 runs (167 to 168 atoms): 43 to 774 s each on 8 vCPUs (AMD EPYC, Intel Xeon).", "relaxations with a learned potential, and not DFT, 2 runs (167 atoms): 6 to 7 s each on one shared H100.", "r²SCAN relaxation and single point, in our DFT code, 5 runs (167 to 168 atoms): 247 to 592 s each on 8 vCPUs (AMD EPYC, Intel Xeon).", "single points in HSE06, DD-PBE0, HISS, with the search for lower states, in our DFT code, 4 runs (167 to 168 atoms): 37 to 40 s each on one H200.", "HSE06 relaxation and single point, in our DFT code, 4 runs (167 to 168 atoms): 23 to 51 s each on one H200.", "HSE06 relaxation and single point, in our DFT code (167 atoms): 23 s on one H100.", "rough r²SCAN relaxations of a search, in our DFT code (167 atoms): 391 s on 4 vCPUs (AMD EPYC).", "single points in HSE06, DD-PBE0, HISS, with the search for lower states, in our DFT code (167 atoms): 102 s on one H100.", "the molecule O₂ in each method, in our DFT code (2 atoms): 69 s on one H200.", "r²SCAN force constants by finite differences, in our DFT code (168 atoms): 263 s on 8 vCPUs (AMD EPYC).", "single point with r²SCAN, then GW, in our DFT code (168 atoms): 36 s on one H200.", "single point with r²SCAN, then the RPA, in our DFT code, 2 runs (167 atoms): 96 to 97 s each on one H200.", "r²SCAN relaxation and single point, in our DFT code (168 atoms): 14 s on one H100.", "single points in r²SCAN, HSE06, DD-PBE0, HISS, with the search for lower states, in our DFT code (168 atoms): 129 s on one H100.", "single points in HSE06, with the search for lower states, in our DFT code (168 atoms): 36 s on one H200."]}